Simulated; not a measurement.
{"formula": "LiPbPaS4", "space_group": "Imma", "property": "electric field gradients and quadrupole couplings", "method": {"name": "r²SCAN+rVV10", "program": "dft", "known_error": "In our tests on 74 crystals, 83 quadrupole couplings of various elements lay typically 10% from the measured ones, and within 25% four times in five, though small ones can be far off."}, "notes": ["The gradients are for atoms at rest. Vzz is the tensor's principal value of largest size. A coupling is the size of eQVzz/h, for the isotope's tabulated quadrupole moment Q (Stone, IAEA, INDC(NDS)-0833, 2021). A site's number counts its element's sites in the structure's order. The gradients are calculated with harder PAW data than usual, which can change the gradients at elements other than Pa by about a tenth.", "Spin–orbit coupling is left out, which can move the gradients at and beside Pb and Pa. In our tests it moved some heavy elements' by next to nothing, and Bi's in Bi₂Se₃ by over half.", "The remaining notes are on the crystal's structure and ground state.", "Few compounds of Pa have been made, so a missing competing phase is likelier than usual.", "Without spin–orbit coupling, the gap in r²SCAN+rVV10 of a compound of Pb, Bi or Po can be far wider than the real one, as it is in PbTe and Bi₂Te₃.", "With spin–orbit coupling a gap in r²SCAN+rVV10 is usually too narrow, so it needn't be nearer the real one than the gap without."], "values": {"sites": {"Li": {"Vzz_1e21_V_per_m2": 0.045, "asymmetry": 0.05, "isotope": "7Li", "quadrupole_coupling_size_MHz": 0.043, "highest_NQR_line_MHz": 0.022}, "Pb": {"Vzz_1e21_V_per_m2": 5.09, "asymmetry": 0.32}, "Pa": {"Vzz_1e21_V_per_m2": 22.1, "asymmetry": 0.75, "Vzz_axis": "along a"}, "S1": {"Vzz_1e21_V_per_m2": -3.55, "asymmetry": 0.51, "isotope": "33S", "quadrupole_coupling_size_MHz": 5.96, "highest_NQR_line_MHz": 3.1}, "S2": {"Vzz_1e21_V_per_m2": 1.64, "asymmetry": 0.74, "isotope": "33S", "quadrupole_coupling_size_MHz": 2.76, "highest_NQR_line_MHz": 1.5}}}, "structure": {"cell": {"a": 7.831, "b": 8.128, "c": 11.684}, "sites": [["Li", "4e", 0, 0.25, 0.6433], ["Pb", "4c", 0.25, 0.25, 0.25], ["Pa", "4a", 0, 0, 0], ["S", "8h", 0, 0.011, 0.7799], ["S", "8i", 0.2281, 0.25, 0.9999]], "relaxed_in": "r²SCAN+rVV10", "starting_structure": "a calculated one from the Alexandria database"}, "ground_state": {"method": "r²SCAN+rVV10", "program": "dft", "energy_above_hull_meV_per_atom": 50, "magnetic_order": "none"}, "run_times": {"this_property": ["r²SCAN+rVV10 single point with electric field gradients (14 atoms, 5×5×5 k-mesh, 800 eV cutoff): 29 s on 16 vCPUs (AMD EPYC)."]}}